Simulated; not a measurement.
{"formula": "Sr3V2O8", "space_group": "R-3m", "property": "band gap's change with temperature", "method": {"name": "the non-adiabatic theory of Allen, Heine and Cardona, with r²SCAN's electrons and harmonic phonons from displaced atoms in a supercell", "program": "VASP 6.6.1, with our DFT code for the Born charges and the electronic permittivity; phonopy 4.13.0 to test the phonons; and our own scripts for the force constants", "known_error": "In our tests on tetrahedral group IV, III–V and II–VI semiconductors, 12 slopes near 300 K were typically 12% off measurement, mostly too gentle, and 15 zero-point shifts 40% off (most against the values in Miglio et al., arXiv:2011.12765), mostly too large in size, but other crystals may err far more: in LiH the method missed nearly all of the gap's measured fall from 0 to 300 K."}, "notes": ["The remaining notes are on the crystal's structure and ground state.", "In our tests on thirteen oxides of pentavalent V, the gap in r²SCAN was from 13% narrower than the measured one to 30% wider, and more often wider."], "values": {"slope_at_300_K_meV_per_K": null, "zero_point_shift_meV": null, "shift_at_300_K_meV": null}, "structure": {"cell": {"a": 5.609, "c": 20.12}, "sites": [["Sr", "3a", 0, 0, 0], ["Sr", "6c", 0, 0, 0.202], ["V", "6c", 0, 0, 0.4061], ["O", "6c", 0, 0, 0.3219], ["O", "18h", 0.1659, 0.8341, 0.5652]], "relaxed_in": "r²SCAN", "starting_structure": "a measured one from the Crystallography Open Database"}, "ground_state": {"method": "r²SCAN", "program": "our DFT code", "energy_above_hull_meV_per_atom": 0, "band_gap_eV": 4.1, "magnetic_order": "none"}, "notes_on_the_results": {"notes": ["No shift is given. In r²SCAN it has an imaginary phonon, of 8i meV, away from Γ, so there are no harmonic vibrations to average over. That phonon's wave vector is (0, 0, 1.5), in the reciprocal axes of the cell that is given. Anharmonicity, which is left out, may still hold a warm crystal in this structure."]}, "run_times": {"this_property": ["Our DFT code, r²SCAN single point (13 atoms, 4×4×4 k-mesh): 5 s on 4 vCPUs (AMD EPYC).", "Our DFT code, r²SCAN DFPT permittivity and Born charges with their ground state (13 atoms, 4×4×4 k-mesh, further k-points of its own for the field's response): 9 s on 4 vCPUs (AMD EPYC 9R45).", "The learned potential PET-OMAD, relaxation, and quasi-harmonic phonons in supercells (13-atom unit cell): 1.8 min on 4 vCPUs (AMD EPYC).", "The learned potential PET-MAD, relaxation, and quasi-harmonic phonons in supercells (13-atom unit cell): 1.8 min on 4 vCPUs (Intel Xeon)."]}}